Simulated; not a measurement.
{"formula": "MgZn2TeO6", "space_group": "C2/c", "property": "orbital make-up of the electronic states", "method": {"name": "r²SCAN, with Löwdin's projections of the states", "program": "our DFT code", "known_error": "In our tests on 61 crystals, our DFT code and VASP agreed within 0.05 eV on a centre and 1 point on a share nine times in ten, but another choice of orbitals often changes a share by 10 to 60% of itself, and typically moves a centre by 0.1 eV, or by 0.3 for an early metal's d and 0.7 for a metal's p."}, "notes": ["Our DFT code projects the states on free atoms' orbitals, made orthogonal by Löwdin's method, and our own script averages over energy, so counts and shares are approximate.", "A shell's centre is the mean energy of the middle 80% of its filled states, over all its element's atoms, and its marks are the means around their 10% and 90% points. Its count includes its share of the bonds, so a formally empty shell has one too.", "What a shell has below the lowest energy that is counted, as in the 2s bands of N, O and F, is left out, so its count can be short.", "In our tests against measurement (in arXiv:1505.05245 and arXiv:2007.11150), r²SCAN put the d states of Zn and Cd 1.6 to 3.2 eV too high.", "Energies are from the valence-band top, and states are counted down to −12 eV, or −17 for Zn 3d and Te 5s. A shell may have gaps between its marks, so its centre is a mean and needn't be a level. Weight in a distant band can pull a mark far out, and the centre too.", "The shares of the highest filled and the lowest empty state are means over any states that are degenerate with them. Those within 0.3 eV can differ, since a flatter band nearby can outweigh that state.", "These states are calculated without spin–orbit coupling, which would split Te 5p.", "The remaining notes are on the crystal's structure and ground state.", "The gap in r²SCAN is typically 20 to 30% too narrow, by our tests."], "caution": "Some of these results are doubtful; see the notes after them.", "structure": {"cell": {"a": 9.642, "b": 8.989, "c": 5.307, "beta": 97.73}, "sites": [["Mg", "4e", 0, 0.0862, 0.25], ["Zn", "8f", 0.1866, 0.4026, 0.2977], ["Te", "4e", 0, 0.7377, 0.25], ["O", "8f", 0.1047, 0.2463, 0.0799], ["O", "8f", 0.1086, 0.0973, 0.6258], ["O", "8f", 0.1258, 0.406, 0.6387]], "relaxed_in": "r²SCAN", "starting_structure": "a guess, made by putting other elements into another crystal's structure, and relaxing or resizing it with learned potentials"}, "values": {"filled_shells": {"Zn 3d": {"electrons_per_atom": 9.9, "centre_eV": -4.0, "lower_mark_eV": -5.2, "upper_mark_eV": -1.7}, "Te 5s": {"electrons_per_atom": 0.7, "centre_eV": -9.49, "lower_mark_eV": -9.7, "upper_mark_eV": -7.4}, "Te 5p": {"electrons_per_atom": 1.2, "centre_eV": -5.37, "lower_mark_eV": -6.2, "upper_mark_eV": -2.8}, "O 2p": {"electrons_per_atom": 5.2, "centre_eV": -2.45, "lower_mark_eV": -5.8, "upper_mark_eV": -0.4}}, "shares_within_0.3_eV_of_the_valence_band_top_percent": {"O 2p": 90, "Zn 3d": 8, "the rest": 2}, "shares_within_0.3_eV_of_the_conduction_band_bottom_percent": {"O 2p": 22, "Te 5s": 17, "the rest": 60}, "shares_of_the_highest_filled_state_percent": {"O 2p": 90, "Zn 3d": 8, "the rest": 1}, "shares_of_the_lowest_empty_state_percent": {"O 2p": 18, "Te 5s": 17, "the rest": 65}}, "ground_state": {"method": "r²SCAN", "program": "our DFT code", "energy_above_hull_meV_per_atom": 0, "magnetic_order": "none"}, "notes_on_the_results": {"notes": ["The rest of the states lies in shells that aren't named, such as most elements' outer s, or in no orbital, as between the atoms. At the conduction-band bottom it is so large that the named shells are a poor description. Most metals' empty p shells aren't projected on, so their neighbours' counts and shares take in part of that weight."]}, "run_times": {"this_property": ["Our DFT code, r²SCAN single point with density of states (20 atoms, 80 k-points, 891-point k-mesh for the density of states): 29 s on 16 vCPUs (AMD EPYC)."]}}